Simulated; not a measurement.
{"formula": "BiMgF5", "space_group": "P2_1/c", "property": "orbital make-up of the electronic states", "method": {"name": "r²SCAN, with Löwdin's projections of the states", "program": "our DFT code", "known_error": "In our tests on 61 crystals, our DFT code and VASP agreed within 0.05 eV on a centre and 1 point on a share nine times in ten, but another choice of orbitals often changes a share by 10 to 60% of itself, and typically moves a centre by 0.1 eV, or by 0.3 for an early metal's d and 0.7 for a metal's p."}, "notes": ["Our DFT code projects the states on free atoms' orbitals, made orthogonal by Löwdin's method, and our own script averages over energy, so counts and shares are approximate.", "A shell's centre is the mean energy of the middle 80% of its filled states, over all its element's atoms, and its marks are the means around their 10% and 90% points. Its count includes its share of the bonds, so a formally empty shell has one too.", "What a shell has below the lowest energy that is counted, as in the 2s bands of N, O and F, is left out, so its count can be short.", "Energies are from the valence-band top, and states are counted down to −12 eV, or −17 for Bi 6s. A shell may have gaps between its marks, so its centre is a mean and needn't be a level. Weight in a distant band can pull a mark far out, and the centre too.", "The shares of the highest filled and the lowest empty state are means over any states that are degenerate with them. Those within 0.3 eV can differ, since a flatter band nearby can outweigh that state.", "The rest of the states lies in shells that aren't named, such as most elements' outer s, or in no orbital, as between the atoms. Most metals' empty p shells aren't projected on, so their neighbours' counts and shares take in part of that weight.", "These states are calculated without spin–orbit coupling, which would split Bi 6p.", "The remaining notes are on the crystal's structure and ground state.", "Without spin–orbit coupling, the gap in r²SCAN of a compound of Pb, Bi or Po can be far wider than the real one, as it is in PbTe and Bi₂Te₃.", "With spin–orbit coupling a gap in r²SCAN is usually too narrow, so it needn't be nearer the real one than the gap without."], "caution": "The crystal's structure or ground state is in some doubt; see the notes after the results.", "structure": {"cell": {"a": 4.926, "b": 9.807, "c": 8.153, "beta": 95.1}, "sites": [["Bi", "4e", 0.0495, 0.2406, 0.3998], ["Mg", "4e", 0.4518, -0.0079, 0.8064], ["F", "4e", 0.1298, 0.6292, 0.3276], ["F", "4e", 0.23, 0.1484, 0.6999], ["F", "4e", 0.234, 0.6071, 0.7003], ["F", "4e", 0.3455, 0.1028, 1.0028], ["F", "4e", 0.4428, 0.1256, 0.368]], "relaxed_in": "r²SCAN", "starting_structure": "a calculated one from the Materials Project"}, "values": {"filled_shells": {"Bi 6s": {"electrons_per_atom": 1.8, "centre_eV": -6.65, "lower_mark_eV": -8.5, "upper_mark_eV": -0.2}, "Bi 6p": {"electrons_per_atom": 1.0, "centre_eV": -3.31, "lower_mark_eV": -4.3, "upper_mark_eV": -1.2}, "F 2p": {"electrons_per_atom": 5.7, "centre_eV": -2.13, "lower_mark_eV": -3.9, "upper_mark_eV": -0.8}}, "shares_within_0.3_eV_of_the_valence_band_top_percent": {"F 2p": 73, "Bi 6s": 21, "Bi 6p": 4, "the rest": 1}, "shares_within_0.3_eV_of_the_conduction_band_bottom_percent": {"Bi 6p": 70, "F 2p": 12, "Bi 6s": 2, "the rest": 17}, "shares_of_the_highest_filled_state_percent": {"F 2p": 71, "Bi 6s": 24, "Bi 6p": 4, "the rest": 1}, "shares_of_the_lowest_empty_state_percent": {"Bi 6p": 69, "F 2p": 11, "Bi 6s": 2, "the rest": 19}}, "ground_state": {"method": "r²SCAN", "program": "our DFT code", "energy_above_hull_meV_per_atom": 69, "magnetic_order": "none"}, "notes_on_the_results": {"notes": ["The remaining notes are on the crystal's structure and ground state.", "The crystal's relaxation moved far from the starting structure.", "Another structure of this formula, one from the Materials Project in space group C2/c, lies 8 meV per atom below the crystal."]}, "run_times": {"this_property": ["Our DFT code, r²SCAN single point with density of states (28 atoms, 45 k-points, 504-point k-mesh for the density of states): 88 s on 16 vCPUs (Intel Xeon)."]}}